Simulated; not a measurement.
{"formula": "CsK4Br5", "space_group": "Immm", "property": "relaxed structure and formation energy", "method": {"name": "r²SCAN+rVV10", "program": "dft"}, "notes": ["A learned potential took the relaxation's first steps, and DFT finished it. No distortion of lower symmetry was looked for, except any that an order of spins or orbitals brings, so the crystal may be unstable against one.", "The hull is built from a list of measured and predicted phases of these elements, in the same method. Most of those were relaxed by a learned potential and then loosely by DFT, which in a few left the potential's cell as it was.", "A label such as K1 counts that element's sites, in the structure's order.", "The formation energy is relative to bcc Cs, bcc K and solid Br₂.", "Our list of phases has no other structure of this formula, so none was compared.", "The gap of a halide in r²SCAN+rVV10 is typically 25 to 35% too narrow, by our tests."], "structure": {"cell": {"a": 4.691, "b": 6.745, "c": 23.736}, "sites": [["Cs", "2a", 0, 0, 0], ["K", "4i", 0, 0, 0.2056], ["K", "4i", 0, 0, 0.398], ["Br", "2d", 0.5, 0, 0.5], ["Br", "4j", 0.5, 0, 0.1116], ["Br", "4j", 0.5, 0, 0.302]], "relaxed_in": "r²SCAN+rVV10", "before_relaxation": {"source": "a calculated one from the Alexandria database", "space_group": "Immm", "cell": {"a": 4.81, "b": 6.886, "c": 24.23}, "sites": [["Cs", "2a", 0, 0, 0], ["K", "4i", 0, 0, 0.2048], ["K", "4i", 0, 0, 0.3966], ["Br", "2d", 0.5, 0, 0.5], ["Br", "4j", 0.5, 0, 0.1105], ["Br", "4j", 0.5, 0, 0.3012]]}}, "values": {"formation_energy_eV_per_atom": -1.971, "energy_above_hull_meV_per_atom": 24, "cohesive_energy_eV_per_atom": 3.16, "band_gap_eV": 4.91, "gap_is_direct": true, "least_direct_gap_eV": 4.91, "density_g_per_cm3": 3.05, "volume_Å3_per_atom": 37.55, "magnetic_order": "none", "dimensions_of_bonding": 3, "is_polar": false, "nearest_neighbours_Å": {"K–Br": 3.24, "Cs–Br": 3.37}, "neighbours": {"Cs": "6 Br (2 at 3.37 and 4 at 3.54 Å) [CsBr₆ octahedron, angles 83 to 97°]", "K1": "6 Br (2 at 3.24, 2 at 3.28 and 2 at 3.38 Å) [KBr₆ octahedron]", "K2": "6 Br (2 at 3.27, 2 at 3.37 and 2 at 3.38 Å) [KBr₆ octahedron]", "Br1": "4 K at 3.37 Å and 2 Cs at 3.37 Å", "Br2": "4 K (2 at 3.24 and 2 at 3.38 Å) and 2 Cs at 3.54 Å", "Br3": "6 K (2 at 3.27, 2 at 3.28 and 2 at 3.38 Å)"}, "lowest_mixture_of_other_formulas": [{"formula": "KBr", "space_group": "Fm-3m", "share_of_atoms": 0.8, "formation_energy_eV_per_atom": -1.979, "structure_is_from": "the Materials Project"}, {"formula": "CsBr", "space_group": "Pm-3m", "share_of_atoms": 0.2, "formation_energy_eV_per_atom": -2.06, "structure_is_from": "the Materials Project"}], "energy_above_that_mixture_meV_per_atom": 24}, "notes_on_the_results": {"notes": ["The relaxed crystal is itself among the listed phases, one from Alexandria.", "No moments survive from a start with parallel spins.", "The band gap is direct, at Γ."], "on_the_method": {"known_error": "On compounds with a large volume per atom in our tests, it missed measured formation enthalpies by 0.06 eV per atom and volumes by 1.7% on average. Its competing phases and elements may have used any of our builds. Put on one zero, their energies agreed within 0.13 meV per atom in nine of ten, but about one magnetic run in fifty ended in another state."}}, "run_times": {"relaxation_and_ground_state": ["The learned potential PET-MAD, first guess at the structure, which DFT may not use (10 atoms): 9 s on 4 vCPUs (AMD EPYC).", "r²SCAN+rVV10 single point (10 atoms, 25 k-points, spin-polarised): 14 s on 4 vCPUs (Intel Xeon).", "r²SCAN+rVV10 relaxation (10 atoms, 25 k-points, 6 steps): 22 s on 4 vCPUs (Intel Xeon).", "r²SCAN+rVV10 relaxation (10 atoms, 120 k-points, 2 steps): 12 s on 16 vCPUs (Intel Xeon).", "r²SCAN+rVV10 single point with band energies (10 atoms, 25 k-points, bands at 59 k-points): 8 s on 16 vCPUs (Intel Xeon).", "r²SCAN+rVV10 single point with band energies (10 atoms, 25 k-points, bands at 21 k-points): 13 s on 4 vCPUs (Intel Xeon).", "Together these used 9.2 vCPU-minutes."]}}